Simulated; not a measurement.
{"formula": "Ba4Ga2O7", "space_group": "P2_1/c", "property": "point defect", "of": {"defect": "F on O's site", "site": ["O", "4e", 0.0064, 0.6559, 0.1816]}, "method": {"name": "r²SCAN supercell at one k-point, searched from several starting structures in PBEsol, relaxed in VASP, given its energies by single points in our DFT code, corrected for its size, and set against HSE06's band edges", "program": "VASP 6.6.1 for the supercells' structures, with our DFT code for their energies, our DFT code for the band edges and the permittivity, and pydefect 0.10.1 for the correction", "known_error": "Twenty donors' levels were 0.15 eV from measured ones on average, but the seven deeper than 0.1 eV were 0.4 off and the worst 1.4; formation energies were 0.5 eV off for Schottky and Frenkel pairs, nearly all in halides, and a like calculation of neutral oxygen vacancies was 0.8 eV off. All those tests but the oxygen vacancies' had VASP's energies for the supercells, and not our DFT code's. The cells weren't relaxed again in our DFT code, which would usually change the energies only slightly."}, "notes": ["The remaining notes are on the crystal's structure and ground state.", "The gap in r²SCAN is typically 20 to 30% too narrow, by our tests."], "caution": "Some of these results are doubtful; see the notes after them.", "values": {"host_band_gap_eV": 5.04, "stable_charges": null, "transition_levels": [{"charges": "+1/0", "above_valence_band_eV": null, "below_conduction_band_eV": null}, {"charges": "0/-1", "above_valence_band_eV": null, "below_conduction_band_eV": null}], "formation_energy_with_fermi_level_at_valence_band_top_eV": {"+1": -2.28, "0": null, "-1": 5.63}, "formation_energy_with_fermi_level_in_mid_gap_eV": 0.25, "growth_for_these_energies": {"favours_the_defect": "most", "chemical_potentials_from_elements_at_0_K_eV": {"F": -5.5, "O": -3.78}, "in_equilibrium_with": ["solid Ba₃Ga₄O₉ from the Materials Project", "solid BaGa₄ from the Materials Project", "solid Ba₃GaO₄F (structure by analogy)"]}, "unpaired_electrons": {"+1": 0, "0": 1, "-1": 0}}, "structure": {"cell": {"a": 17.72, "b": 10.683, "c": 7.293, "beta": 98.77}, "sites": [["Ba", "4e", 0.0773, 0.0841, 0.6754], ["Ba", "4e", 0.0964, 0.7144, 0.5066], ["Ba", "4e", 0.2452, 0.2142, 0.9566], ["Ba", "4e", 0.2503, 0.5452, 0.7945], ["Ba", "4e", 0.4043, 0.7365, 0.5486], ["Ba", "4e", 0.4194, 0.1044, 0.6696], ["Ga", "4e", 0.0661, 0.0737, 0.2036], ["Ga", "4e", 0.2652, 0.5599, 0.299], ["Ga", "4e", 0.4106, 0.071, 0.187], ["O", "2a", 0, 0, 0], ["O", "4e", 0.0064, 0.6559, 0.1816], ["O", "4e", 0.1001, 0.5682, 0.8381], ["O", "4e", 0.1418, 0.1848, 0.1793], ["O", "4e", 0.1827, 0.5344, 0.4186], ["O", "4e", 0.2609, 0.0613, 0.6176], ["O", "4e", 0.2842, 0.7196, 0.2319], ["O", "4e", 0.3445, 0.1773, 0.2837], ["O", "4e", 0.3524, 0.0023, 0.9682], ["O", "4e", 0.4254, 0.5638, 0.8481], ["O", "4e", 0.4946, 0.1603, 0.1497]], "relaxed_in": "r²SCAN", "starting_structure": "a measured one from the Crystallography Open Database"}, "ground_state": {"method": "r²SCAN", "program": "our DFT code", "energy_above_hull_meV_per_atom": 0, "magnetic_order": "none"}, "notes_on_the_results": {"notes": ["Charges from +1 to −1 were calculated, in a supercell of 156 atoms whose images lie 12.9 Å apart. There, at one mean-value k-point, away from Γ, VASP relaxed 13 defect structures with PBEsol, and then, with r²SCAN, the best at each charge that the defect held. A relaxation stops, often at its first step in the second functional, once it is predicted to gain under 4 meV more in the first or 8 meV in the second, and that gain is counted. One that runs out of steps may have up to 50 meV left. The size correction (after Kumagai and Oba) uses a static permittivity taken as 22 to 23 by axis. In our DFT code's perturbation theory with r²SCAN a polar vibration is too near zero in frequency to fix the permittivity, and that vibration is taken as real and very soft. Of three sites it is on the one that is lowest at a charge of +1, by 0.19 and 0.52 eV in PBEsol. Its other charges were started only there, and on another site its levels may differ. Of the eleven sites that O has, only three were calculated.", "Aligned by the mean electrostatic potential, HSE06's valence-band top lies 0.75 eV below r²SCAN's, and its conduction-band bottom 0.23 eV above r²SCAN's, whose gap is 4.07 eV with the supercell's settings. Unless it is said below, a deep level stays put while those edges move, so its depth changes by that edge's shift.", "The formation energies and levels are from single points in our DFT code with r²SCAN, at the same k-point, on the structures that VASP relaxed: the perfect cell's and the defect's at charges of +1, 0 and −1, and also as the trapped electron distorts it. The elements' energies are our DFT code's too, as the chemical potentials are. The structures, the spins, the orbitals that decide which states count and the relaxation that follows a capture are VASP's. So are r²SCAN's own gap and band edges above.", "At a charge of +1, it has 4 Ba at 2.62 to 2.76 Å, 1 Ga at 2.76 Å and 3 O at 2.89 to 3.16 Å, where O had 1 Ga at 1.86 Å, 4 Ba at 2.59 to 2.90 Å and 3 O at 2.87 to 3.04 Å, and one Ga atom has moved 0.9 Å away from the defect's site. At a charge of −1, it has 1 Ga at 2.24 Å, 3 Ba at 2.43 to 2.66 Å and 2 O at 2.54 to 2.70 Å, where O had 1 Ga at 1.86 Å and 2 Ba at 2.59 to 2.72 Å (of which 1 Ga is now 3.88 Å away), and lies 2.6 Å off the site. At a charge of 0 the defect has the localised electron. 36% of its orbital is on one Ga, with 37% in all on two O nearby. The Ga's 4 bonds to O, of 1.80 to 2.05 Å, lengthen by between 0.06 and 0.72 Å. The Ga moves 0.52 Å relative to those neighbours.", "The following capture's numbers are only for information, and aren't settled, since the energy of one of its two charges isn't. At a charge of 0 the defect can capture a hole from the valence-band top, which frees 3.95 eV. The atoms then move, by 9.9 amu^½ Å in mass-weighted distance, and give 1.92 eV to phonons, so the emission peaks at 2.03 eV. Of that relaxation, 0.32 eV is the correction for the cell's size, mostly for the ions' polarisation beyond it. The motion and its forces are only those within the cell. By the forces that set off that motion, the phonons' mean energy is 44 meV, and so the Huang–Rhys factor is 43. That makes the band 0.69 eV wide at half its height in the cold, and 0.82 eV at 300 K. The two states' parabolas cross 0.53 eV up, which is the classical barrier to capture without light. Any error in HSE06's gap passes into these energies.", "At a charge of 0 the electron is loosely trapped. In our tests such ones came out up to 1.1 eV deeper than in HSE06, so that charge's energy and levels aren't settled.", "These numbers aren't settled, and are only for information. The charges that came out stable are +1, 0 and −1. With the Fermi level at the valence-band top, the formation energy came out at 1.67 eV at a charge of 0. A localised carrier's energy is from an orbital of the distorted cell without it, and moves with its band edge from r²SCAN to HSE06. Counted from the valence-band top, the runs put the level (+1/0) at 3.95 eV and the level (0/−1) at 3.95 eV.", "F₂ and O₂ are taken as no richer than at 1000 K and 1 bar, and all else is at 0 K. With the Fermi level less than 2.28 eV above the valence-band top its energy is below zero, so it would form until it had pushed the Fermi level back. The supercell's shape and volume were held, and the strain around this F reaches its images, so the formation energies may be too high or too low.", "At a charge of −1 it has moved so far that it is really an interstitial beside a vacancy. Only the nearest neighbours are listed, so longer bonds may be left out. HSE06 often makes so wide a gap too narrow, by a few tenths of an eV or, in the widest, by over 2 eV, so levels may lie further from one edge or both than is given, and one just inside the true gap may be missed. The edges' error also passes into the formation energies of charged states, and of those with a shallow or localised carrier."]}, "run_times": {"this_property": ["Our DFT code, r²SCAN single point, 6 runs: from 63 s (78 atoms, 12 k-points) to 4.5 min (156 atoms, 1 k-point, spin-polarised) on 4 vCPUs (Intel Xeon), summing to 14 min.", "Our DFT code, HSE06 single point with band energies (78 atoms, 4 k-points, bands at 1 k-point): 11 min on 32 vCPUs (AMD EPYC).", "Our DFT code, r²SCAN single point with band energies (78 atoms, 16 k-points, bands at 4 k-points): 1.9 min on 16 vCPUs (Intel Xeon).", "Our DFT code, r²SCAN single point with band energies (78 atoms, 16 k-points, bands at 12 k-points): 8.7 min on 4 vCPUs (Intel Xeon).", "Our DFT code, r²SCAN DFPT Γ-point phonons, permittivity and Born charges with their ground state (78 atoms, 12 k-points, further k-points of its own for the field's response): 18 min on 16 vCPUs (AMD EPYC).", "pydefect, finite-size charge corrections, 19 runs: 2 to 5 s each on 4 vCPUs, summing to 56 s.", "Its runs, timed or not, include those on the perfect crystal, and any on an element, but not those behind its hull of competing phases."]}}